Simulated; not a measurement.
{"formula": "Cs2RbZrOF5", "space_group": "I4mm", "property": "band gap", "method": {"name": "HSE06, without phonons or spin–orbit coupling, but for the values that name the coupling", "program": "dft"}, "values": {"band_gap_eV": 6.4, "gap_type": "direct", "valence_top_at": "Γ", "conduction_bottom_at": "Γ", "least_direct_gap_eV": 6.4, "band_gap_with_spin_orbit_eV": 6.4}, "structure": {"cell": {"a": 6.69, "c": 9.554}, "sites": [["Cs", "4b", 0, 0.5, 0], ["Rb", "2a", 0, 0, 0.242], ["Zr", "2a", 0, 0, 0.7582], ["O", "2a", 0, 0, 0.9532], ["F", "2a", 0, 0, 0.5267], ["F", "8c", 0.2171, 0.2171, 0.7325]], "relaxed_in": "r²SCAN", "starting_structure": "a calculated one from the Materials Project"}, "ground_state": {"method": "r²SCAN", "program": "dft", "energy_above_hull_meV_per_atom": 8, "band_gap_eV": 5.45, "magnetic_order": "none"}, "notes_on_the_results": {"notes": ["Spin–orbit coupling doesn't change the gap in r²SCAN on this structure, and so is taken not to change HSE06's."], "on_the_method": {"known_error": "In our tests on 19 crystals other than halides to which it gave over 6 eV, HSE06 missed the measured gap, mostly an edge of absorption, by 0.65 eV on average, and was usually too narrow."}}, "run_times": {"this_property": ["HSE06 single point with band energies (10 atoms, 3×3×3 k-mesh, bands at 4 k-points): 8 s on 16 vCPUs (AMD EPYC).", "r²SCAN+SOC single point with band energies (10 atoms, 75 k-points, with a search for the band edges over many further k-points): 12 s on 16 vCPUs (AMD EPYC).", "Together these used 5.3 vCPU-minutes.", "Of these, the runs added for a study of the band edges with spin–orbit coupling (methods run: r²SCAN+SOC) used 3.2 vCPU-minutes.", "A calculation may also rest on runs that weren't added for it."]}}